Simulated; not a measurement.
{"formula": "K2TlDyI6", "space_group": "R3", "property": "band gap", "method": {"name": "HSE06, without phonons or spin–orbit coupling, but for the values that name the coupling", "program": "our DFT code", "known_error": "In our tests on ten halides of Tl or Pb, HSE06 without spin–orbit coupling missed the measured gap by 0.3 eV on average, either way."}, "notes": ["HSE06's band edges were sought on its k-mesh, at points where the ground state's bands lie at or near their edges, and where its own levels pointed to a narrower gap. So a place that symmetry doesn't fix is usually taken from those bands, and is only rough.", "Real 4f levels can lie within the gap, and absorb light below it.", "In our tests on five halides of Tl or Pb, HSE06's gap with the coupling was 0.4 to 1.0 eV narrower than the measured one.", "Coordinates of k are in the reciprocal axes of the conventional cell.", "The remaining notes are on the crystal's structure and ground state.", "Dy is calculated as trivalent, with its 4f electrons held in the core, so their moment and levels are left out. Its PAW file is pslibrary's, regenerated with an added f projector that was set by agreement with VASP.", "The ground state's values with spin–orbit coupling are our DFT code's without it, plus the changes that VASP finds in r²SCAN, since our DFT code can't add it with our PAW files that hold 4f electrons in the core."], "caution": "The crystal's structure or ground state is in some doubt; see the notes after the results.", "structure": {"cell": {"a": 8.556, "c": 21.512}, "sites": [["K", "3a", 0, 0, 0], ["K", "3a", 0, 0, 0.4839], ["Tl", "3a", 0, 0, 0.2005], ["Dy", "3a", 0, 0, 0.6917], ["I", "9b", 0.0214, 0.3976, 0.4365], ["I", "9b", 0.0596, 0.6849, 0.2735]], "relaxed_in": "r²SCAN+rVV10", "starting_structure": "a calculated one from the Alexandria database"}, "values": {"band_gap_eV": 3.85, "gap_type": "indirect", "valence_top_at": "near k = (0, 0, 0.8)", "conduction_bottom_at": "zone-boundary point k = (0.5, 0, 0.5)", "least_direct_gap_eV": 3.97, "least_direct_gap_at": "zone-boundary point k = (0.5, 0, 0.5)", "band_gap_with_spin_orbit_eV": 3.56, "least_direct_gap_with_spin_orbit_eV": 3.64}, "ground_state": {"method": "r²SCAN+rVV10", "program": "our DFT code", "energy_above_hull_meV_per_atom": 39, "band_gap_eV": 3.36, "band_gap_with_spin_orbit_eV": 3.07, "magnetic_order_without_4f_moments": "none"}, "notes_on_the_results": {"notes": ["The gap with spin–orbit coupling is HSE06's, less the 0.29 eV that the coupling takes from the gap in VASP's r²SCAN on this structure. That is only an estimate, and may be too wide, since VASP's band edges weren't searched for. The least direct gap with it is estimated in the same way. The coupling can't be added in our DFT code, since our PAW files with 4f electrons in the core are only scalar-relativistic.", "The remaining notes are on the crystal's structure and ground state.", "The ground state's band edges weren't searched for again with spin–orbit coupling, so its gap with that may be too wide."]}, "run_times": {"this_property": ["Our DFT code, HSE06 single point with band energies (10 atoms, 16 k-points, bands at 4 k-points): 1.9 min on 16 vCPUs (Intel Xeon)."]}}